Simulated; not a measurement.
{"formula": "Cu2TeS", "space_group": "R3m", "property": "plasma frequency and Fermi velocity", "method": {"name": "r²SCAN", "program": "Our DFT code and BoltzTraP2 26.3.1", "known_error": "In our tests on 28 metals, its plasma frequencies missed the measured ones by 13% in the median and were mostly too high, most of all in the magnets Fe and FeSn, at 1.7 and 2.6 times the measured."}, "notes": ["BoltzTraP2 interpolated the bands from 290 irreducible k-points. The sums over the Fermi surface are at 300 K, without spin–orbit coupling. The plasma frequency is Drude's, unscreened. All electrons are taken to have one mean free path λ, which isn't calculated. Correlations that make electrons heavier are left out."], "caution": "The crystal's structure or ground state is in some doubt; see the notes after the results.", "structure": {"cell": {"a": 3.809, "c": 19.74}, "sites": [["Cu", "3a", 0, 0, 0], ["Cu", "3a", 0, 0, 0.4721], ["Te", "3a", 0, 0, 0.6038], ["S", "3a", 0, 0, 0.1112]], "relaxed_in": "r²SCAN", "starting_structure": "a calculated one from the Alexandria database"}, "values": {"plasma_frequency_eV": 4.96, "rms_fermi_velocity_1e5_m_per_s": 4.85, "resistivity_times_mean_free_path_1e-16_ohm_m2": 10.1, "lowest_plasma_frequency_eV": 4.21, "highest_plasma_frequency_eV": 5.29, "resistivity_times_mean_free_path_along_best_axis_1e-16_ohm_m2": 9.02, "resistivity_times_mean_free_path_along_worst_axis_1e-16_ohm_m2": 13.1}, "ground_state": {"method": "r²SCAN", "program": "our DFT code", "energy_above_hull_meV_per_atom": 39, "magnetic_order": "none"}, "repeats": [{"of": "a sum over the Fermi surface", "report": ["Fermi surface at 300 K, on the structure that our DFT code relaxed, by BoltzTraP2 on VASP's bands in r²SCAN without spin–orbit coupling.", "The plasma frequency is 5.29 eV in the ab plane and 4.21 along c, with a root mean square of 4.96. The root-mean-square velocity is 4.85 × 10⁵ m/s. On its own k-mesh and at 300 K, this sum has 0.83 states per eV and atom at the Fermi level.", "With one mean free path for all electrons, the resistivity times that path is 9.02 × 10⁻¹⁶ Ω m² in the ab plane and 13.1 along c, with a harmonic mean of 10.1.", "Each run chooses its own uniform k-mesh, which here has 2,916 points, so part of any difference from another run may be the mesh's."], "run_times": {"this_calculation": ["BoltzTraP2, band interpolation and Boltzmann transport, 2 runs (4 atoms, 5 bands): 5 s (98 irreducible k-points) and 7 s (290 irreducible k-points) on 4 vCPUs (AMD EPYC)."]}}], "notes_on_the_results": {"notes": ["The plasma frequency is 5.29 eV in the ab plane and 4.21 along c, with a root mean square of 4.96. On their own k-mesh, these sums have 0.83 states per eV and atom at the Fermi level.", "The resistivity times λ is 9.02 × 10⁻¹⁶ Ω m² in the ab plane and 13.1 along c, with a harmonic mean of 10.1.", "The remaining notes are on the crystal's structure and ground state.", "Another structure of this formula, one from Alexandria in space group P-4m2, lies 38 meV per atom below the crystal."]}, "run_times": {"this_property": ["Our DFT code, r²SCAN single point with band energies, 3 runs (4 atoms, 500 k-points): from 10 s (bands at 98 k-points) to 23 s (bands at 320 k-points) on 4 vCPUs (Intel Xeon), summing to 52 s.", "BoltzTraP2, band interpolation and Boltzmann transport, 2 runs (4 atoms, 5 bands): 5 s (98 irreducible k-points) and 8 s (290 irreducible k-points) on 4 vCPUs (AMD EPYC).", "Together these used 4.3 vCPU-minutes."]}}